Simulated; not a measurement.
{"formula": "CoSi", "space_group": "P2_13", "property": "the elastic constants, and the bulk, shear and Young's moduli", "method": {"name": "small strains, starting from the crystal as relaxed in vdW-DF3-opt2", "program": "VASP 6.6.1", "run_in": "vdW-DF3-opt2", "as_run": ["VASP strained the relaxed crystal, in vdW-DF3-opt2."], "in_general": "The cell is strained slightly along each independent direction, its atoms are relaxed, and the elastic constants are read from the stresses, in the ground state's own method and magnetic order. The moduli are Hill's means for a dense polycrystal at 0 K. They say how a perfect crystal gives at first, and nothing of when it yields or breaks. Our DFT code, VASP or ABINIT gives the forces and stresses, and our own scripts fit the constants to them. Outside our DFT code they also relax the atoms, and they correct VASP's stress for its cutoff."}, "notes": ["VASP strained the relaxed crystal, in vdW-DF3-opt2."], "values": {"bulk_modulus_in_GPa": 224, "shear_modulus_in_GPa": 118, "Young's_modulus_in_GPa": 300}, "structure": {"cell": {"a": 4.414}, "sites": [["Co", "4a", 0.1049, 0.1049, 0.1049], ["Si", "4a", 0.4071, 0.4071, 0.4071]], "relaxed_in": "vdW-DF3-opt2", "starting_structure": "a measured one from the Crystallography Open Database"}, "notes_on_the_results": {"notes": ["Elastic constants in GPa (atoms relaxed under strains of about 2%): C₁₁ = 374, C₁₂ = 150, C₄₄ = 121.", "A polycrystal, by Hill's mean: bulk modulus 224 GPa, shear modulus 118 GPa, Young's modulus 300 GPa, Poisson's ratio 0.28."]}, "run_times": {"this_calculation": ["The learned potential PET-OMat, finite-difference Hessian to precondition DFT's relaxation, 2 runs (8 atoms): 9 to 11 s each on 4 vCPUs (AMD EPYC).", "VASP, vdW-DF3-opt2 relaxation in a fixed cell for the elastic constants, 2 runs (8 atoms, 15×15×15 k-mesh, 3 steps): 31 to 42 min each on 16 vCPUs (AMD EPYC).", "Together these used 19 vCPU-hours."]}}